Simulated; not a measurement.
{"formula": "RbAuCl2", "space_group": "P6_3/mmc", "property": "band gap", "method": {"name": "HSE06, without phonons or spin–orbit coupling, but for the values that name the coupling", "program": "dft"}, "notes": ["The change that spin–orbit coupling makes to the gap is from HSE06 made self-consistent with it."], "values": {"band_gap_eV": 4.99, "gap_type": "direct", "valence_top_at": "Γ", "conduction_bottom_at": "Γ", "least_direct_gap_eV": 4.99, "band_gap_with_spin_orbit_eV": 4.73, "least_direct_gap_with_spin_orbit_eV": 4.73}, "structure": {"cell": {"a": 5.132, "c": 14.436}, "sites": [["Rb", "2a", 0, 0, 0], ["Au", "2c", "1/3", "2/3", 0.25], ["Cl", "4f", "1/3", "2/3", 0.0929]], "relaxed_in": "r²SCAN+rVV10", "starting_structure": "a calculated one from the Alexandria database"}, "ground_state": {"method": "r²SCAN+rVV10", "program": "dft", "energy_above_hull_meV_per_atom": 137, "band_gap_eV": 3.92, "band_gap_with_spin_orbit_eV": 3.64, "magnetic_order": "none"}, "notes_on_the_results": {"on_the_method": {"known_error": "In our tests on ten ionic halides to which it gave 4 to 6 eV, HSE06 was 1.1 to 2.6 eV narrower than the measured band gap."}}, "run_times": {"this_property": ["HSE06 single point with band energies (8 atoms, 32 k-points, bands at 3 k-points): 16 s on 16 vCPUs (Intel Xeon).", "HSE06 single point (8 atoms, 32 k-points): 17 s on 16 vCPUs (Intel Xeon).", "HSE06+SOC single point (8 atoms, 32 k-points): 82 s on 16 vCPUs (Intel Xeon).", "Together these used 31 vCPU-minutes."]}}